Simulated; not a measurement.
{"material": "amorphous HfAl₂O₅", "defect": "Ce in place of Al", "method": "These results are calculated by density functional theory, in the hybrid HSE06 unless a key names another functional. The film is modelled by 6 periodic cells, with no surface, which were chosen from 8 for a low energy and a wide gap. First the learned potential PET-MAD-S 1.6 quenched them from the melt at about 70 K/ps, with springs to keep hot anions from pairing. r²SCAN then aged each by keeping whichever of over 100 local disturbances lowered it, and r²SCAN+rVV10 relaxed it to zero stress. Plain r²SCAN then relaxed its atoms once more. Each site is a random Al atom of a cell. The film only relaxes about the defect, and isn't melted or annealed with it, so an impurity that was there during growth may be bonded otherwise. Our plane-wave PAW DFT code relaxed each charge at fixed volume and spin, first in r²SCAN (500 eV) from distorted starts and from the neighbouring charges' structures, and then in HSE06 (450 eV) from the best of those, at the k-point (¼, ¼, ¼), with Γ too for the band edges. Spin–orbit coupling and zero-point motion are left out. Charged cells have Kumagai and Oba's correction, and vertical levels that of Gake et al., both in our own code, with the film's dielectric constants from perturbation theory in r²SCAN, at Γ in one to three of its cells.", "known_error": "In our tests, mostly on vacancies, H and main-group guests in oxides and nitrides, a site's thermodynamic level in HSE06 moved by 0.05 eV in VASP at the same structures (root mean square), by 0.2 in a cell four times as large, and by 0.2 with 60% more starts, which moved a mean of six sites by 0.1. Most hardly moved, and a few by 1 eV or more. Those starts moved HSE06's vertical levels by 0.4 eV, and formation energies in both HSE06 and r²SCAN by 0.2, apart from two sites in Si₃N₄. Where we compared them, HSE06's gaps of such cells lay from about 1.5 eV under measured ones (SiO₂ and AlN) to about 1 over (Nb₂O₅), so whether a level near an edge is in a real film's gap isn't settled.", "check_against_measurements": "In HSE06, eleven vertical levels in amorphous oxides were 0.9 eV from measured absorption, photoemission and detrapping energies (root mean square), which misses our bar of 0.6, though an absorption also has the attraction that these leave out. The error in a change was 1.2 eV, against 2.1 for predicting none. HSE06's thermodynamic levels in two silicate glasses failed against redox potentials in melts: under 80% of pairs were in order, and changes were worse than predicting none. A melt compensates each charge and these cells don't, and the errors follow the defect's charge, by about 1 eV for each unit.", "definitions": "A level is the Fermi level at which two relaxed charges are equal in energy, whatever barrier lies between them. A vertical level keeps the atoms of its first charge, and has no attraction between electron and hole. Each method's edges are its own highest filled and lowest empty levels of the same cell with nothing added. They can be tail states, and they and the film's own traps can lie on the miscoordinated atoms that a fast quench leaves. U is the level at which a charge gains an electron less that at which it loses one. It is given only at sites where every carrier is on or beside the defect, and the spin on the Ce changes in both steps with no bond between anions made or broken, so its mean needn't be the difference of the mean levels. A carrier counts as spread if under about half of it lies in a sphere of 15 atoms' volume. So small a cell can't hold a shallow, hydrogen-like state. A state with no unpaired electron is spin-restricted. Each method has its own state of each charge, which is the lowest that it found, except that one with a spread carrier has to be 0.7 eV lower to count, and one with a carrier trapped elsewhere 0.5 eV. Charges that weren't tried can be lower, as the film itself can trap further carriers. A bond is any contact within 0.45 Å of the covalent radii's sum that no third atom bridges at over 80°. Formation energies have the Fermi level at the method's own valence edge, and exchange atoms with fcc Ce and fcc Al. They leave out what the glass itself gained, where undoing the defect shows a gain. If the Ce held all the change, its formal valence would be the charge plus 3. An atom's spin or share is that in its Voronoi cell.", "charges_tried": ["+1", "0", "−1"], "site": "3 of 6", "place_angstrom": [7.03, 5.8, 5.54], "bonds_of_the_Al_that_was_there_in_r2scan": "O at 1.81, O at 1.92, O at 1.94, O at 1.96, O at 1.99, O at 2.00 Å", "the_host_cells_atoms_by_number_of_bonds_in_r2scan": {"Al": {"4": 9, "5": 15, "6": 4}, "Hf": {"6": 4, "7": 8, "8": 2}, "O": {"2": 1, "3": 47, "4": 22}}, "structure_before_relaxing_made_from_the_r2scan_host": {"lattice_angstrom": [[10.481, 0.263, -0.038], [0.264, 10.59, -0.136], [-0.039, -0.135, 10.837]], "positions_angstrom": {"Al1": [2.54, 3.18, 4.39], "Al2": [7.61, 3.88, 3.61], "Al3": [4.09, 4.8, 6.17], "Al4": [2.14, 8.14, 10.09], "Al5": [4.67, 5.15, 3.28], "Al6": [9.76, 1.92, 10.57], "Al7": [1.59, 0.49, 8.94], "Al8": [3.72, 10.26, 3.5], "Al9": [9.7, 6.68, 6.04], "Al10": [6.31, 9.16, 2.06], "Al11": [3.95, 3.42, 10.56], "Al12": [9.69, 4.06, 1.84], "Al13": [10.24, 7.91, 8.89], "Al14": [7.59, 6.3, 1.47], "Al15": [4.96, 1.39, 8.42], "Al16": [0.6, 8.87, 3.81], "Al17": [2.54, 2.82, 7.79], "Al18": [2.71, 5.88, 8.88], "Al19": [3.35, 7.82, 2.44], "Al20": [9.65, 8.5, 0.91], "Al21": [8.26, 8.24, 3.76], "Al22": [1.1, 8.61, 6.72], "Al23": [0.82, 0.79, 4.53], "Al24": [1.73, 5.48, 1.15], "Al25": [1.81, 6.0, 4.28], "Al26": [3.59, 10.35, 6.35], "Al27": [10.05, 3.88, 5.13], "Hf28": [7.59, 8.49, 7.12], "Hf29": [4.67, 6.72, 10.85], "Hf30": [1.92, 1.95, 1.38], "Hf31": [9.55, 1.03, 7.12], "Hf32": [7.17, 3.52, 10.49], "Hf33": [4.58, 7.74, 7.24], "Hf34": [7.5, 0.05, 9.79], "Hf35": [8.48, 0.85, 2.29], "Hf36": [7.74, 6.49, 9.3], "Hf37": [5.11, 1.92, 2.23], "Hf38": [4.42, 10.18, 0.06], "Hf39": [10.28, 4.29, 8.42], "Hf40": [7.05, 3.12, 7.06], "Hf41": [6.4, 0.3, 5.38], "O42": [5.92, 7.19, 5.9], "O43": [7.96, 4.56, 1.71], "O44": [9.86, 8.2, 7.03], "O45": [2.31, 8.97, 3.36], "O46": [3.54, 5.99, 7.27], "O47": [9.78, 6.16, 9.02], "O48": [5.51, 3.45, 0.78], "O49": [1.46, 7.47, 8.39], "O50": [1.8, 4.37, 8.51], "O51": [10.19, 2.38, 1.48], "O52": [0.83, 7.2, 5.14], "O53": [5.82, 8.59, 0.39], "O54": [3.98, 3.45, 3.28], "O55": [5.61, 10.54, 9.31], "O56": [8.08, 6.46, 7.06], "O57": [5.83, 0.27, 1.38], "O58": [9.23, 0.88, 9.25], "O59": [10.29, 5.06, 6.48], "O60": [0.83, 10.07, 7.77], "O61": [8.57, 6.69, 4.64], "O62": [2.51, 3.87, 0.84], "O63": [0.13, 5.12, 1.5], "O64": [9.0, 2.91, 7.6], "O65": [8.76, 10.03, 0.68], "O66": [7.3, 4.57, 8.74], "O67": [1.02, 1.2, 10.51], "O68": [7.99, 1.82, 0.42], "O69": [9.35, 3.62, 10.21], "O70": [10.23, 0.31, 3.19], "O71": [5.78, 4.56, 6.37], "O72": [2.15, 6.3, 10.61], "O73": [7.14, 7.6, 2.54], "O74": [0.38, 8.28, 10.57], "O75": [5.58, 1.7, 6.75], "O76": [7.02, 2.29, 3.01], "O77": [7.91, 10.47, 7.52], "O78": [7.94, 1.5, 5.73], "O79": [4.77, 8.89, 3.0], "O80": [2.9, 8.75, 6.54], "O81": [3.98, 2.82, 8.86], "O82": [4.47, 6.33, 1.99], "O83": [0.94, 2.09, 8.15], "O84": [2.09, 6.49, 2.61], "O85": [7.81, 9.14, 5.25], "O86": [3.59, 5.64, 4.64], "O87": [0.47, 9.8, 5.34], "O88": [3.74, 1.65, 11.16], "O89": [6.23, 7.64, 8.49], "O90": [0.09, 1.95, 5.62], "O91": [8.02, 4.15, 5.43], "O92": [2.73, 9.84, 9.73], "O93": [4.16, 5.06, 9.86], "O94": [9.83, 8.37, 2.75], "O95": [8.5, 8.55, 9.11], "O96": [3.12, 0.86, 7.83], "O97": [5.28, 9.72, 6.41], "O98": [4.96, 0.77, 4.01], "O99": [6.61, 2.11, 9.07], "O100": [3.21, 0.46, 2.07], "O101": [6.57, 5.88, 0.04], "O102": [3.09, 3.32, 6.12], "O103": [1.64, 2.03, 3.42], "O104": [3.3, 8.44, 0.77], "O105": [1.22, 4.37, 4.44], "O106": [2.6, 0.41, 5.05], "O107": [7.59, 10.04, 3.11], "O108": [8.67, 7.14, 0.4], "O109": [3.78, 7.56, 9.22], "O110": [6.33, 5.11, 3.8], "O111": [9.38, 3.67, 3.52], "Ce112": [7.03, 5.8, 5.54]}}, "gap_in_hse06_ev": 5.73, "gap_in_r2scan_ev": 4.53, "levels": [{"charges": "+1/0", "above_valence_edge_in_hse06_ev": 2.74, "below_conduction_edge_in_hse06_ev": 2.99, "above_valence_edge_in_r2scan_ev": 2.31}, {"charges": "0/−1", "above_valence_edge_in_hse06_ev": 4.73, "below_conduction_edge_in_hse06_ev": 1.0, "above_valence_edge_in_r2scan_ev": 3.8, "notes_on_hse06": ["Here a carrier lies mainly on the film's atoms beyond the defect's first neighbours at charge −1, in a trap that the film has anyway or that the defect made."]}], "vertical_levels": [{"from_charge": "+1", "to_charge": "0", "above_valence_edge_in_hse06_ev": 4.18, "below_conduction_edge_in_hse06_ev": 1.56}, {"from_charge": "0", "to_charge": "+1", "above_valence_edge_in_hse06_ev": 1.28, "below_conduction_edge_in_hse06_ev": 4.45}], "states_in_hse06": [{"charge": "+1", "unpaired_electrons": 0, "lowest_of_the_charges_tried_at_fermi_levels": "below 2.74 eV", "formation_energy_in_r2scan_ev": -2.18, "correction_included_in_hse06_ev": 0.44, "bonds_of_the_added_Ce": "O at 1.98, O at 2.23, O at 2.23, O at 2.31, O at 2.39, O at 2.44, O at 2.77, O at 2.87 Å", "unpaired_electrons_tried_in_either_method": [0], "starts": {"HSE06": 2, "r²SCAN": 9}, "largest_force_ev_per_angstrom": 0.02, "relaxed_positions_of_atoms_that_moved_over_0.15_angstrom": {"Al1": [2.36, 3.31, 4.31], "Al2": [7.48, 3.68, 3.55], "Al3": [3.85, 4.86, 6.13], "Al5": [4.41, 4.87, 3.04], "Al6": [9.81, 2.08, 10.65], "Al10": [6.43, 9.07, 2.03], "Al12": [10.02, 4.14, 2.52], "Al14": [8.24, 6.23, 1.54], "Al16": [0.71, 9.05, 3.57], "Al20": [9.72, 8.72, 0.81], "Al21": [8.46, 8.35, 3.69], "Al24": [1.46, 5.53, 1.08], "Al25": [1.62, 5.97, 4.11], "Al27": [9.44, 3.38, 5.54], "Hf28": [7.73, 8.62, 7.23], "Hf29": [4.84, 6.65, 10.94], "Hf32": [7.19, 3.61, 10.62], "Hf33": [4.45, 7.78, 7.36], "Hf34": [7.49, 0.24, 9.94], "Hf35": [8.55, 0.97, 2.44], "Hf40": [6.82, 3.37, 7.24], "O42": [5.12, 7.11, 5.6], "O43": [8.13, 4.53, 2.06], "O51": [10.37, 2.72, 1.49], "O52": [0.98, 6.96, 5.39], "O54": [3.73, 3.22, 3.05], "O56": [8.04, 6.56, 6.9], "O58": [9.19, 1.04, 9.3], "O59": [10.16, 4.88, 6.34], "O61": [8.95, 6.78, 4.46], "O62": [2.33, 3.92, 0.8], "O63": [-0.22, 5.34, 1.58], "O64": [8.88, 2.95, 7.34], "O65": [8.84, 10.23, 0.7], "O66": [7.2, 4.67, 8.8], "O67": [0.98, 1.07, 10.64], "O68": [8.08, 1.97, 0.55], "O69": [9.3, 3.68, 10.06], "O70": [10.38, 0.38, 3.14], "O71": [5.52, 4.59, 6.43], "O72": [1.92, 6.29, 10.53], "O73": [7.34, 7.47, 2.58], "O74": [0.45, 8.43, 10.48], "O76": [6.92, 2.12, 3.01], "O78": [8.19, 1.14, 5.47], "O83": [0.87, 2.09, 8.29], "O84": [1.99, 6.55, 2.5], "O85": [7.55, 8.85, 5.23], "O86": [3.3, 5.27, 4.46], "O87": [0.55, 9.64, 5.23], "O89": [6.29, 7.64, 8.35], "O90": [0.16, 1.8, 5.8], "O91": [7.71, 4.0, 5.38], "O94": [9.97, 8.47, 2.61], "O99": [6.57, 2.21, 9.21], "O101": [6.84, 5.85, 0.2], "O102": [2.84, 3.35, 6.08], "O105": [0.96, 4.37, 3.79], "O107": [7.73, 9.97, 3.07], "O108": [8.75, 7.36, 0.32], "O110": [6.02, 4.71, 3.6], "O111": [9.22, 3.11, 3.75], "Ce112": [6.8, 6.19, 5.09]}}, {"charge": "0", "unpaired_electrons": 1, "carriers": "on or beside the defect", "lowest_of_the_charges_tried_at_fermi_levels": "above 2.74 eV and below 4.73 eV", "formation_energy_in_r2scan_ev": 0.14, "bonds_of_the_added_Ce": "O at 2.18, O at 2.33, O at 2.40, O at 2.43, O at 2.47, O at 2.57, O at 2.75, O at 2.82 Å", "atoms_with_most_spin": [{"atom": "Ce112", "spin": 0.99}], "unpaired_electrons_tried_in_either_method": [1], "starts": {"HSE06": 3, "r²SCAN": 11}, "failed_starts_in_either_method": {"It passed its time limit.": 1}, "largest_force_ev_per_angstrom": 0.027, "relaxed_positions_of_atoms_that_moved_over_0.15_angstrom": {"Al1": [2.34, 3.38, 4.33], "Al2": [7.43, 3.66, 3.59], "Al3": [3.9, 5.07, 6.04], "Al5": [4.35, 4.82, 2.97], "Al6": [9.82, 2.1, 10.66], "Al10": [6.45, 9.09, 2.03], "Al12": [9.97, 4.15, 2.55], "Al14": [8.28, 6.25, 1.54], "Al16": [0.72, 9.08, 3.55], "Al20": [9.71, 8.75, 0.79], "Al21": [8.49, 8.37, 3.69], "Al23": [0.92, 0.76, 4.64], "Al24": [1.42, 5.54, 1.08], "Al25": [1.54, 5.98, 4.1], "Al27": [9.43, 3.37, 5.53], "Hf28": [7.69, 8.62, 7.22], "Hf29": [4.85, 6.67, 10.94], "Hf33": [4.4, 7.72, 7.33], "Hf34": [7.49, 0.24, 9.93], "Hf35": [8.58, 1.02, 2.45], "Hf40": [6.8, 3.36, 7.2], "O42": [4.76, 6.85, 5.6], "O43": [8.13, 4.61, 2.19], "O46": [3.36, 5.97, 7.4], "O51": [10.35, 2.73, 1.51], "O52": [1.02, 6.95, 5.44], "O54": [3.64, 3.19, 2.95], "O56": [8.08, 6.61, 6.95], "O58": [9.2, 1.05, 9.31], "O59": [10.14, 4.89, 6.34], "O61": [9.04, 6.86, 4.46], "O62": [2.3, 3.94, 0.8], "O63": [-0.26, 5.33, 1.56], "O64": [8.88, 2.94, 7.35], "O65": [8.83, 10.25, 0.7], "O67": [1.0, 1.13, 10.64], "O68": [8.08, 2.0, 0.55], "O69": [9.29, 3.7, 10.06], "O70": [10.42, 0.4, 3.13], "O71": [5.48, 4.53, 6.45], "O72": [1.87, 6.32, 10.54], "O73": [7.37, 7.5, 2.56], "O74": [0.43, 8.48, 10.47], "O76": [6.92, 2.1, 3.0], "O78": [8.19, 1.12, 5.48], "O79": [4.88, 8.81, 2.92], "O80": [2.9, 8.85, 6.66], "O84": [1.95, 6.56, 2.49], "O85": [7.52, 8.85, 5.22], "O86": [3.2, 5.19, 4.36], "O87": [0.56, 9.64, 5.22], "O89": [6.26, 7.62, 8.32], "O90": [0.15, 1.79, 5.8], "O91": [7.71, 3.97, 5.37], "O93": [4.1, 5.07, 10.02], "O94": [9.98, 8.5, 2.57], "O99": [6.56, 2.2, 9.19], "O101": [6.86, 5.85, 0.18], "O102": [2.84, 3.45, 6.08], "O105": [0.86, 4.39, 3.79], "O107": [7.75, 9.99, 3.08], "O108": [8.76, 7.38, 0.3], "O109": [3.82, 7.46, 9.33], "O110": [5.91, 4.56, 3.6], "O111": [9.2, 3.03, 3.74], "Ce112": [6.76, 6.22, 4.99]}}, {"charge": "−1", "unpaired_electrons": 2, "carriers": "some trapped elsewhere in the film", "lowest_of_the_charges_tried_at_fermi_levels": "above 4.73 eV", "formation_energy_in_r2scan_ev": 3.93, "correction_included_in_hse06_ev": -0.21, "bonds_of_the_added_Ce": "O at 2.21, O at 2.39, O at 2.39, O at 2.46, O at 2.54, O at 2.55, O at 2.71, O at 2.85 Å", "atoms_with_most_spin": [{"atom": "Ce112", "spin": 1.12}, {"atom": "Hf28", "spin": 0.27, "from_the_added_atom_angstrom": 3.3, "bonds": "O at 2.05, O at 2.05, O at 2.07, O at 2.12, O at 2.18, O at 2.40, O at 2.52 Å"}, {"atom": "Hf33", "spin": 0.23, "from_the_added_atom_angstrom": 3.4, "bonds": "O at 2.00, O at 2.03, O at 2.05, O at 2.15, O at 2.17, O at 2.32 Å"}], "unpaired_electrons_tried_in_either_method": [2], "starts": {"HSE06": 3, "r²SCAN": 17}, "failed_starts_in_either_method": {"It passed its time limit.": 1}, "largest_force_ev_per_angstrom": 0.047, "relaxed_positions_of_atoms_that_moved_over_0.15_angstrom": {"Al1": [2.34, 3.38, 4.31], "Al2": [7.42, 3.69, 3.61], "Al3": [3.89, 5.08, 5.98], "Al5": [4.36, 4.83, 2.91], "Al6": [9.82, 2.09, 10.66], "Al10": [6.45, 9.11, 2.04], "Al12": [9.96, 4.15, 2.55], "Al14": [8.26, 6.25, 1.54], "Al16": [0.74, 9.07, 3.54], "Al20": [9.72, 8.75, 0.78], "Al21": [8.5, 8.37, 3.7], "Al23": [0.94, 0.74, 4.66], "Al24": [1.42, 5.54, 1.05], "Al25": [1.53, 5.97, 4.07], "Al27": [9.43, 3.35, 5.53], "Hf28": [7.49, 8.57, 7.25], "Hf29": [4.9, 6.72, 10.81], "Hf31": [9.48, 0.92, 7.19], "Hf34": [7.5, 0.21, 9.91], "Hf35": [8.59, 1.03, 2.47], "Hf40": [6.8, 3.38, 7.19], "O42": [4.6, 6.79, 5.45], "O43": [8.14, 4.62, 2.23], "O45": [2.45, 8.92, 3.28], "O46": [3.38, 5.93, 7.38], "O51": [10.36, 2.72, 1.52], "O52": [1.03, 6.93, 5.42], "O54": [3.63, 3.18, 2.9], "O56": [8.06, 6.6, 6.99], "O58": [9.21, 1.03, 9.31], "O59": [10.13, 4.88, 6.34], "O61": [9.04, 6.85, 4.47], "O62": [2.3, 3.94, 0.77], "O63": [-0.25, 5.32, 1.55], "O64": [8.88, 2.91, 7.34], "O65": [8.84, 10.25, 0.7], "O68": [8.1, 1.99, 0.56], "O69": [9.3, 3.68, 10.06], "O70": [10.42, 0.39, 3.14], "O71": [5.48, 4.56, 6.46], "O72": [1.85, 6.33, 10.52], "O73": [7.38, 7.52, 2.56], "O74": [0.42, 8.49, 10.44], "O76": [6.93, 2.12, 3.01], "O78": [8.21, 1.11, 5.46], "O79": [4.89, 8.8, 2.92], "O84": [1.97, 6.55, 2.47], "O85": [7.55, 8.86, 5.22], "O86": [3.16, 5.12, 4.3], "O87": [0.6, 9.62, 5.21], "O89": [6.18, 7.47, 8.6], "O90": [0.15, 1.77, 5.81], "O91": [7.71, 3.98, 5.38], "O93": [4.09, 5.08, 10.01], "O94": [10.0, 8.5, 2.57], "O101": [6.89, 5.82, 0.2], "O102": [2.85, 3.43, 6.06], "O103": [1.63, 1.97, 3.56], "O105": [0.84, 4.37, 3.79], "O106": [2.7, 0.28, 5.06], "O107": [7.76, 10.01, 3.09], "O108": [8.78, 7.37, 0.31], "O110": [5.89, 4.57, 3.61], "O111": [9.19, 3.02, 3.74], "Ce112": [6.71, 6.29, 5.04]}}]}